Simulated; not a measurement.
{"formula": "Sr3Al2Sn2", "space_group": "Immm", "property": "Seebeck coefficient against doping and temperature", "of": {"carriers": "electrons"}, "method": {"name": "Boltzmann equation at a constant relaxation time, on HSE06's bands with spin–orbit coupling, as our own script fitted them to its levels and r²SCAN's", "program": "The DFT code and BoltzTraP2 26.3.1", "known_error": "In our tests on five undoped semimetals at 300 K, it had the wrong sign in two, and missed the measured coefficients by 8 to 79 μV/K, while it gave another, Fe₂VAl, a false gap of about 1 eV. In later tests with the DFT code on ScAs and WSi₂, whose bands overlap by over 1 eV, it had the right signs, and missed their small coefficients by up to 7 μV/K. Our only test on a doped crystal whose bands overlap by over 0.1 eV in r²SCAN was Cu₃SbSe₄, which is really a semiconductor, and there it missed measured coefficients by up to 370 μV/K. Our checks add no k-points between the lines that a note describes, so a value can occasionally be off by several times what they show, above all where many bands cross near an edge, as in a supercell."}, "notes": ["Each mass is that of one parabolic band with as many electrons and the same conductivity or Seebeck coefficient. Those are of the electrons alone, and count the undoped crystal's own among them. The Seebeck mass is null where no such band was found.", "The values without an axis are for grains of all orientations side by side.", "While one sign of carrier conducts, the coefficient depends on how the relaxation time changes with energy, and not on its length. The second set of values has scattering in proportion to the density of states, which in doped crystals missed measurements by more, nearly always falling short, and sometimes had the wrong sign. Among undoped semimetals it had the measured sign in CoSi, NbP, NbAs, TaAs and ScAs, but on r²SCAN's bands not in Fe₂VAl.", "Doping only moves the Fermi level in the static crystal's bands, which is crude at 10²¹ per cm³. Phonon drag and polarons are left out, and whether the crystal can be so doped or so heated isn't calculated."], "caution": "Some of these results are doubtful; see the notes after them.", "structure": {"cell": {"a": 4.492, "b": 4.989, "c": 19.94}, "sites": [["Sr", "2a", 0, 0, 0], ["Sr", "4j", 0.5, 0, 0.1824], ["Al", "4i", 0, 0, 0.4367], ["Sn", "4j", 0.5, 0, 0.3592]], "relaxed_in": "r²SCAN", "starting_structure": "a measured one from the Crystallography Open Database"}, "values": {"net_doping_per_cm3": [1e+18, 1e+19, 1e+20, 1e+21], "seebeck_coefficient_microvolt_per_K": {"300 K": [-2, -2, -1, 0], "600 K": [-4, -4, -4, -1], "900 K": [-7, -7, -7, -5]}, "seebeck_coefficient_with_scattering_by_density_of_states_microvolt_per_K": {"300 K": [-7, -7, -9, -1], "600 K": [-3, -3, -4, 0], "900 K": [3, 3, 3, 6]}, "seebeck_coefficient_by_axis_microvolt_per_K": {"a": {"300 K": [-10, -10, -10, -5], "600 K": [-19, -19, -18, -11], "900 K": [-25, -25, -25, -18]}, "b": {"300 K": [8, 9, 9, 9], "600 K": [13, 13, 13, 15], "900 K": [15, 15, 16, 18]}, "c": {"300 K": [-12, -12, -10, -6], "600 K": [-27, -26, -25, -19], "900 K": [-44, -43, -43, -43]}}, "conductivity_over_relaxation_time_1e18_per_ohm_m_s": {"300 K": [120, 120, 120, 120], "600 K": [120, 120, 120, 120], "900 K": [120, 120, 120, 120]}, "conductivity_over_relaxation_time_by_axis_1e18_per_ohm_m_s": {"a": {"300 K": [170, 170, 180, 200], "600 K": [170, 170, 170, 200], "900 K": [170, 170, 170, 190]}, "b": {"300 K": [170, 170, 160, 140], "600 K": [170, 170, 160, 140], "900 K": [160, 160, 160, 150]}, "c": {"300 K": [18, 18, 18, 20], "600 K": [17, 17, 18, 20], "900 K": [17, 17, 17, 21]}}, "undoped_seebeck_coefficient_microvolt_per_K": {"300 K": -2, "600 K": -4, "900 K": -7}, "undoped_seebeck_coefficient_with_scattering_by_density_of_states_microvolt_per_K": {"300 K": -7, "600 K": -3, "900 K": 3}, "undoped_seebeck_coefficient_by_axis_microvolt_per_K": {"a": {"300 K": -10, "600 K": -19, "900 K": -25}, "b": {"300 K": 8, "600 K": 13, "900 K": 15}, "c": {"300 K": -12, "600 K": -27, "900 K": -44}}, "undoped_conductivity_over_relaxation_time_1e18_per_ohm_m_s": {"300 K": 120, "600 K": 120, "900 K": 120}, "undoped_conductivity_over_relaxation_time_by_axis_1e18_per_ohm_m_s": {"a": {"300 K": 170, "600 K": 170, "900 K": 170}, "b": {"300 K": 170, "600 K": 170, "900 K": 160}, "c": {"300 K": 18, "600 K": 17, "900 K": 17}}, "undoped_carriers_of_each_sign_per_cm3": {"300 K": 1.8e+21, "600 K": 1.8e+21, "900 K": 1.8e+21}, "fermi_level_above_the_conduction_band_bottom_eV": {"300 K": [0.72, 0.72, 0.73, 0.85], "600 K": [0.72, 0.72, 0.73, 0.85], "900 K": [0.72, 0.72, 0.73, 0.85]}, "conductivity_mass_in_electron_masses": {"300 K": [0.92, 0.92, 0.94, 1.1], "600 K": [0.95, 0.95, 0.96, 1.1], "900 K": [0.97, 0.98, 0.99, 1.1]}, "seebeck_mass_in_electron_masses": {"300 K": [0.44, 0.44, 0.4, null], "600 K": [0.48, 0.48, 0.45, 0.31], "900 K": [0.51, 0.51, 0.5, 0.49]}, "highest_power_factor_over_relaxation_time_1e10_W_per_m_K2_s": {"300 K": 0.034, "600 K": 0.23, "900 K": 0.64}, "doping_at_that_power_factor_per_cm3": {"300 K": 1e+17, "600 K": 1e+17, "900 K": 1e+17}, "seebeck_coefficient_at_that_power_factor_microvolt_per_K": {"300 K": -2, "600 K": -4, "900 K": -7}, "overlap_of_these_bands_eV": 1.48}, "ground_state": {"method": "r²SCAN", "program": "dft", "energy_above_hull_meV_per_atom": 0, "magnetic_order": "none"}, "notes_on_the_results": {"notes": ["The bands are r²SCAN's, corrected by a fit to HSE06's own levels at 57 k-points. Near the edges the fit misses a point that is left out of it by about 5 meV, on average.", "The bands have an overlap of 1.48 eV, against an overlap of 1.36 eV in r²SCAN with spin–orbit coupling. A narrow gap or an overlap can change much with the method, and these results with it.", "Within 0.3 eV of their bottom, the conduction bands have minima at the zone-boundary point k = (0.5, 0.5, 0.5) (2 valleys). Here k is in the reciprocal axes of the conventional cell. Valleys with a barrier of under 15 meV between them count as one. Where two bands cross, the interpolation can make the crossing look like a valley.", "The sums count the calculated bands' states within 1.2 eV of the band edges, with BoltzTraP2's limit on the Fermi function's argument (fd._FD_XMAX) set to 60. For the second set, our script finds the mean squared velocity at each energy in bins of 0.005 meV, on up to eight randomly shifted k-meshes.", "BoltzTraP2 interpolated the bands from 2,442 k-points that symmetry leaves distinct, and misses further points in and around the overlap by about 1 meV. The crystal's lattice planes lie up to 10.0 Å apart, so each k-point near a band edge was put on a line of 16 across the zone, at right angles to those planes. As a check, the sums were repeated with lines of half as many, and with a Fourier series that is smoother from one line to the next, and on a coarser mesh of the interpolated bands, each time with other random shifts. That changes the given tables of Seebeck coefficients and conductivities by 1% or less, with a coefficient's size taken as at least 86 μV/K and at most 500.", "If the real crystal has a gap, even HSE06 may leave it too narrow or closed, since the structure was relaxed without one, which can move the bonds that set it.", "The undoped crystal's own electrons and holes change the coefficient by 10 μV/K or more up to 10²¹ per cm³ at 300 K, up to 10²¹ at 600 K and up to 10²¹ at 900 K, and the second set's often at heavier doping and lower temperature too. Those values hang on the overlap, and on giving electrons and holes the same relaxation time.", "The undoped values hang on the overlap, and the coefficient above all on the assumption that electrons and holes have the same relaxation time. At 900 K the two sets disagree even in its sign, so the bands alone don't settle it.", "The highest power factor is sought among the dopings of 10¹⁷ to 10²¹ per cm³ that give the coefficient the carriers' own sign, and leave the Fermi level within 0.5 eV of the overlap. At 300, 600 and 900 K it is still rising at one of those limits. At 300, 600 and 900 K its coefficient is under 100 μV/K in size, so the carriers' own conduction of heat would leave a poor thermoelectric."]}, "run_times": {"this_property": ["r²SCAN+SOC single point with band energies, 19 runs (7 atoms, 243 k-points): from 11 s (bands at 9 k-points) to 1.8 min (bands at 188 k-points) on 16 vCPUs, summing to 14 min.", "Gaussian-process model of a hybrid's correction to the bands, 3 runs: 1 to 2 s each on 4 vCPUs (AMD EPYC), summing to 5 s.", "HSE06+SOC single point with band energies, 2 runs (7 atoms, 25 k-points, light settings): 6.7 min (bands at 20 k-points) and 8.6 min (bands at 28 k-points) on 16 vCPUs (AMD EPYC).", "BoltzTraP2, band interpolation and Boltzmann transport, 4 runs (7 atoms, 11 bands): from 45 s (1,639 irreducible k-points) to 88 s (2,442 irreducible k-points) on 4 vCPUs, summing to 4.5 min.", "BoltzTraP2, band interpolation and search for valleys (7 atoms, 11 bands, 758 irreducible k-points): 16 s on 4 vCPUs (Intel Xeon).", "Together these used 8.0 vCPU-hours."]}}